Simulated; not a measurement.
{"formula": "MgSO4·H2O", "space_group": "C2/c", "property": "point defect", "of": {"defect": "interstitial O"}, "method": {"name": "r²SCAN supercell at one k-point, searched from several starting structures in PBEsol, relaxed in VASP, given its energies by single points in our DFT code, corrected for its size, and set against HSE06's band edges", "program": "VASP 6.6.1 for the supercells' structures, with our DFT code for their energies, our DFT code for the band edges and the permittivity, and pydefect 0.10.1 for the correction", "known_error": "This sort of defect wasn't checked systematically, but donors' levels deeper than 0.1 eV were 0.4 eV from measured ones on average, and anion vacancies' 0.6 eV; formation energies were 0.5 eV off for Schottky and Frenkel pairs, nearly all in halides, and a like calculation of neutral oxygen vacancies was 0.8 eV off. All those tests but the oxygen vacancies' had VASP's energies for the supercells, and not our DFT code's. The cells weren't relaxed again in our DFT code, which would usually change the energies only slightly. A capture's relaxation and emission peak are more sensitive to that."}, "notes": ["Charges from +2 to −2 were calculated, in a supercell of 90 atoms whose images lie 10.3 Å apart. There, at one mean-value k-point, away from Γ, VASP relaxed 17 defect structures with PBEsol, and then, with r²SCAN, the best at each charge that the defect held. A relaxation stops, often at its first step in the second functional, once it is predicted to gain under 4 meV more in the first or 8 meV in the second, and that gain is counted. One that runs out of steps may have up to 50 meV left. The size correction (after Kumagai and Oba) uses a static permittivity of 4.5 to 7.8 by axis.", "The remaining notes are on the crystal's structure and ground state.", "The gap in r²SCAN is typically 20 to 30% too narrow, by our tests."], "values": {"host_band_gap_eV": 7.67, "stable_charges": [2, 1, 0, -1, -2], "transition_levels": [{"charges": "+2/+1", "above_valence_band_eV": 0.9, "below_conduction_band_eV": 6.77}, {"charges": "+1/0", "above_valence_band_eV": 1.23, "below_conduction_band_eV": 6.44}, {"charges": "0/-1", "above_valence_band_eV": 3.68, "below_conduction_band_eV": 3.99}, {"charges": "-1/-2", "above_valence_band_eV": 4.28, "below_conduction_band_eV": 3.39}], "formation_energy_with_fermi_level_at_valence_band_top_eV": {"+2": 1.02, "+1": 1.91, "0": 3.15, "-1": 6.83, "-2": 11.11}, "formation_energy_with_fermi_level_in_mid_gap_eV": 2.99, "growth_for_these_energies": {"favours_the_defect": "most", "chemical_potentials_from_elements_at_0_K_eV": {"O": -1.1}, "in_equilibrium_with": ["O₂ gas at 1000 K and 1 bar"]}, "opposite_growth": {"chemical_potentials_from_elements_at_0_K_eV": {"O": -2.02}, "in_equilibrium_with": ["H₂ gas at 1000 K and 1 bar", "solid MgSO₄ from the Materials Project"], "adds_to_formation_energy_eV": 0.92}, "unpaired_electrons": {"+2": 2, "+1": 1, "0": 0, "-1": 1, "-2": 0}, "capture_of_a_carrier": {"charge_before": 0, "captures": "electron", "zero_phonon_line_eV": 3.99, "relaxation_energy_eV": null, "mean_phonon_energy_meV": null, "huang_rhys_factor": null, "classical_barrier_to_nonradiative_capture_eV": null, "emission_peak_if_radiative_eV": null, "emission_width_at_300_K_eV": null}}, "structure": {"cell": {"a": 6.783, "b": 7.775, "c": 7.507, "beta": 116.09}, "sites": [["Mg", "4c", 0.25, 0.25, 0], ["H", "8f", 0.0875, 0.0439, 0.7057], ["S", "4e", 0, 0.4113, 0.25], ["O", "4e", 0, 0.8812, 0.25], ["O", "8f", 0.0259, 0.3037, 0.1013], ["O", "8f", 0.1972, 0.477, 0.8466]], "relaxed_in": "r²SCAN", "starting_structure": "a measured one from the Crystallography Open Database"}, "ground_state": {"method": "r²SCAN", "program": "our DFT code", "energy_above_hull_meV_per_atom": 0, "magnetic_order": "none"}, "notes_on_the_results": {"notes": ["Aligned by the mean electrostatic potential, HSE06's valence-band top lies 0.86 eV below r²SCAN's, and its conduction-band bottom 0.39 eV above r²SCAN's, whose gap is 6.43 eV with the supercell's settings. Unless it is said below, a deep level stays put while those edges move, so its depth changes by that edge's shift.", "The formation energies and levels are from single points in our DFT code with r²SCAN, at the same k-point, on the structures that VASP relaxed: the perfect cell's and the defect's at charges of +2, +1, 0, −1 and −2. The elements' energies are our DFT code's too, as the chemical potentials are. The structures, the spins, the orbitals that decide which states count and the relaxation that follows a capture are VASP's. So are r²SCAN's own gap and band edges above, and the energy by which the perfect crystal traps a carrier, which therefore compares only roughly with the energies here.", "At a charge of −2, it has 1 H at 0.99 Å, and one H atom has moved 1.3 Å towards it. At a charge of −1, with one unpaired electron and 71% of the atoms' spin on one O, it has 1 H at 1.03 Å, and 2 O atoms have moved 0.7 to 0.8 Å away from it. At a charge of 0, it has 1 H at 0.99 Å, and one H atom has moved 0.8 Å away from it. At a charge of +1, with one unpaired electron and 94% of the atoms' spin on two O, it has 1 O at 1.34 Å and 2 H at 1.41 to 1.44 Å, and 2 H atoms have moved 0.9 Å away from it. At a charge of +2, with two unpaired electrons and 94% of the atoms' spin on two O, it has 1 O at 1.23 Å, and 2 H atoms have moved 1.8 to 1.9 Å away from it.", "From its element at 0 K, whatever else that would form, it costs 1.10 eV less.", "At a charge of 0 the defect can capture an electron from the conduction-band bottom, which frees 3.99 eV. The energy that the atoms then give to phonons is uncertain, since before they move the captured carrier may lie partly in a band, so it isn't given, and nor is what follows from it. Any error in HSE06's gap passes into these energies. The electron is taken from its band's edge, though by this method it first traps itself in this crystal, by 1.96 eV, which would lower the zero-phonon line by as much.", "H₂ and O₂ are taken as no richer than at 1000 K and 1 bar, and all else is at 0 K. With the Fermi level less than 2.12 eV below the conduction-band bottom its energy is below zero, so it would form until it had pushed the Fermi level back.", "The size correction reaches 1.5 eV, so the energy at a charge of +2 is less sure. By this method, the last hole at a charge of +2 is bound hardly more deeply, if at all, than one that traps itself in the perfect crystal, which gains 0.91 eV with its self-interaction avoided. So it may belong or pass to the host, and that charge may not be stable. Each charge's spin was chosen at a k-point that splits degenerate levels, and in PBEsol unless another came close there, so a higher one may be the true one. Only its likeliest places were calculated, so a lower one may have been missed. Only the nearest neighbours are listed, so longer bonds may be left out. HSE06 often makes so wide a gap too narrow, by a few tenths of an eV or, in the widest, by over 2 eV, so levels may lie further from one edge or both than is given, and one just inside the true gap may be missed. The edges' error also passes into the formation energies of charged states, and of those with a shallow or localised carrier."]}, "run_times": {"this_property": ["Our DFT code, r²SCAN single point (18 atoms, 63 k-points): 14 s on 4 vCPUs (Intel Xeon).", "Our DFT code, HSE06 single point (18 atoms, 30 k-points): 28 s on 16 vCPUs (Intel Xeon).", "Our DFT code, r²SCAN single point with band energies (18 atoms, 135 k-points, bands at 4 k-points): 21 s on 4 vCPUs (Intel Xeon).", "Our DFT code, r²SCAN DFPT Γ-point phonons, permittivity and Born charges with their ground state (18 atoms, 63 k-points, further k-points of its own for the field's response): 24 s on 16 vCPUs (AMD EPYC).", "pydefect, finite-size charge corrections, 18 runs: 1 to 4 s each on 4 vCPUs (AMD EPYC), summing to 41 s.", "Our DFT code, r²SCAN single point, 6 runs (1 k-point): from 31 s (90 atoms) to 92 s (91 atoms, spin-polarised, charged cell) on 4 vCPUs (Intel Xeon), summing to 6.5 min.", "Its runs, timed or not, include those on the perfect crystal, and any on an element, but not those behind its hull of competing phases."]}}